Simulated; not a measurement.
{"material": "amorphous Al₀.₉Hf₀.₁O₁.₅₅ on Si", "family": "amorphous insulators on silicon, germanium and other cubic channels", "design": {"channel": "Si", "host": "Al", "guest": "Hf", "share": 0.1, "nitrogen": 0}, "what": "one periodic stack of amorphous Al₀.₉Hf₀.₁O₁.₅₅ and Si(001), with two interfaces", "formula": "Al46Hf5O95Si88", "method": "A stack is periodic, with two abrupt interfaces on Si(001), and has no native oxide, interlayer, hydrogen or fixed charge. The insulator has just enough extra anions to take the electrons of the faces' cut bonds. The insulator was melted and quenched between the faces by the learned potential PET-MAD, with every mass set to 25 u, under restraints that keep the channel whole, its back bonds free of anions, the anions apart and the film unpolarised. Then r²SCAN relaxed it for up to about eight steps at one k-point, with the channel's inner planes held, and lined up the two sides by the potentials at their atoms. The insulator's edges are medians over 6 cells of the glass alone, which PET-MAD quenched and r²SCAN relaxed. They are from PBE0 with 1/ε∞ of exact exchange, in one snapshot of PET-MAD's zero-point and 300 K vibrations. The channel's edges are HSE06's at r²SCAN's lattice, with the valence edge raised as spin–orbit coupling raises r²SCAN's. The code is our DFT code, but for the channel's lattice and spin–orbit shift and the glass's ε∞, which are VASP's.", "check_against_measurements": {"summary": "This method failed its check, against internal photoemission from one group on 12 channels and photoemission from seven groups on silicon. Between channels, a change in the insulator's conduction edge over the channel's valence edge was 0.68 eV off (root mean square), where 0.5 was allowed and predicting no change gives 0.70. A change of insulator was 0.69 eV off for electrons, against 0.64, and 0.87 for holes, against 0.92. Without silica, both were about twice as far off as predicting no change. Against internal photoemission, the conduction edges of insulators other than silica lay 0.5 eV too low on silicon, on average, and 0.5 eV too high on germanium. Barriers for holes were 0.7 eV too high on average, and Al₂O₃'s and HfO₂'s on silicon 0.9 to 2.3 eV too high. Nine of the alloy channels weren't compared, SiGe among them. The channel's gap, which the barrier for electrons subtracts, is unchecked, as are the density, the permittivity and the bonds.", "properties": {}}, "caveats": ["The potential feels no long-range field, and it sets where the ions near the interface end up, and so the interface's dipole. Melting eight pairs again in r²SCAN moved their mean barriers by up to 0.7 eV, and the standard errors leave that out.", "A stack has a gap if r²SCAN gives it over 0.3 eV at its one k-point. The others are averaged in, and the mean is unsound if they are the majority.", "By our own rule, a cell is partly crystallised if its cations' strongest Bragg peak is over half a perfect crystal's. Glassy ones have 0.15 to 0.4 of it, and some lie between.", "The hybrid's gaps of these glasses can miss those of real films by about 2 eV either way. Silica's is 9.9 eV against a measured 8.9 (Afanas'ev and Stesmans, 2000)."], "why_null": "On silicon, melts by this potential put the conduction edges of Al₂O₃, AlN and ZrO₂ 0.9 to 1.7 eV below those from internal photoemission, so such melts' barriers are left null where the cations are mostly Al or mostly Zr.", "against_photoemission": "This very pair wasn't compared. In the check's Al₂O₃ on Si, the insulator's conduction edge over the channel's valence edge is 1.37 eV below the median of 4 series of measurements (whose values span 0.6 eV), and the barrier for holes is 1.87 eV above the median of 6 series of measurements (whose values span 1.0 eV). This design may miss by another amount.", "this_stack": {"electron_barrier_ev": null, "hole_barrier_ev": null, "r2scan_gap_at_one_k_point_ev": 1.137}, "mean_of_all_stacks": {"electron_barrier_ev": null, "hole_barrier_ev": null, "percent_with_a_gap": 90.0}, "partly_crystallised": false, "strongest_bragg_peak_of_the_cations": 0.159, "mean_atom_of_the_channel_faces": {"bonds_to_insulator_anions": 2.062, "bonds_to_insulator_cations": 0.0, "bonds_along_the_face": 0.0, "share_with_under_four_bonds": 0.062}, "largest_force_left_ev_angstrom": 0.112, "quench_ps": 14.4, "structure_from_learned_potential": {"lattice_angstrom": [[10.88, 0.0, 0.0], [0.0, 10.88, 0.0], [0.0, 0.0, 30.193]], "sites_fractional": [["Si", 0.9754, 0.9736, 0.4555], ["Si", 0.2592, 0.2825, 0.4429], ["Si", 0.9889, 0.4987, 0.4538], ["Si", 0.2641, 0.7757, 0.4446], ["Si", 0.4887, 0.991, 0.4523], ["Si", 0.7207, 0.2227, 0.455], ["Si", 0.4811, 0.469, 0.4563], ["Si", 0.7665, 0.7678, 0.4523], ["Si", 0.1171, 0.3898, 0.4021], ["Si", 0.3713, 0.1254, 0.4065], ["Si", 0.1152, 0.8786, 0.4044], ["Si", 0.3794, 0.6207, 0.4094], ["Si", 0.6226, 0.3699, 0.4085], ["Si", 0.8727, 0.1228, 0.4107], ["Si", 0.6254, 0.8769, 0.4073], ["Si", 0.8698, 0.6246, 0.4068], ["Si", 0.9967, 0.2487, 0.3623], ["Si", 0.2472, 0.0015, 0.3606], ["Si", 0.9966, 0.7459, 0.3605], ["Si", 0.2525, 0.5061, 0.36], ["Si", 0.4996, 0.2476, 0.3611], ["Si", 0.7499, 0.002, 0.3618], ["Si", 0.5015, 0.7485, 0.3624], ["Si", 0.7465, 0.4978, 0.3622], ["Si", 0.125, 0.125, 0.3153], ["Si", 0.375, 0.375, 0.3153], ["Si", 0.125, 0.625, 0.3153], ["Si", 0.375, 0.875, 0.3153], ["Si", 0.625, 0.125, 0.3153], ["Si", 0.875, 0.375, 0.3153], ["Si", 0.625, 0.625, 0.3153], ["Si", 0.875, 0.875, 0.3153], ["Si", 0.0, 0.0, 0.2703], ["Si", 0.25, 0.25, 0.2703], ["Si", 0.0, 0.5, 0.2703], ["Si", 0.25, 0.75, 0.2703], ["Si", 0.5, 0.0, 0.2703], ["Si", 0.75, 0.25, 0.2703], ["Si", 0.5, 0.5, 0.2703], ["Si", 0.75, 0.75, 0.2703], ["Si", 0.125, 0.375, 0.2252], ["Si", 0.375, 0.125, 0.2252], ["Si", 0.125, 0.875, 0.2252], ["Si", 0.375, 0.625, 0.2252], ["Si", 0.625, 0.375, 0.2252], ["Si", 0.875, 0.125, 0.2252], ["Si", 0.625, 0.875, 0.2252], ["Si", 0.875, 0.625, 0.2252], ["Si", 0.0, 0.25, 0.1802], ["Si", 0.25, 0.0, 0.1802], ["Si", 0.0, 0.75, 0.1802], ["Si", 0.25, 0.5, 0.1802], ["Si", 0.5, 0.25, 0.1802], ["Si", 0.75, 0.0, 0.1802], ["Si", 0.5, 0.75, 0.1802], ["Si", 0.75, 0.5, 0.1802], ["Si", 0.125, 0.125, 0.1351], ["Si", 0.375, 0.375, 0.1351], ["Si", 0.125, 0.625, 0.1351], ["Si", 0.375, 0.875, 0.1351], ["Si", 0.625, 0.125, 0.1351], ["Si", 0.875, 0.375, 0.1351], ["Si", 0.625, 0.625, 0.1351], ["Si", 0.875, 0.875, 0.1351], ["Si", 0.9976, 0.0071, 0.0884], ["Si", 0.2552, 0.2483, 0.0893], ["Si", 0.002, 0.4975, 0.0897], ["Si", 0.2459, 0.7535, 0.0902], ["Si", 0.5024, 0.0005, 0.0881], ["Si", 0.7585, 0.2442, 0.0878], ["Si", 0.4963, 0.502, 0.0931], ["Si", 0.7437, 0.7561, 0.0917], ["Si", 0.1275, 0.3702, 0.0441], ["Si", 0.3901, 0.134, 0.0421], ["Si", 0.1239, 0.8806, 0.0452], ["Si", 0.3729, 0.6265, 0.0479], ["Si", 0.6286, 0.3811, 0.0516], ["Si", 0.8903, 0.134, 0.0355], ["Si", 0.624, 0.8748, 0.0414], ["Si", 0.8794, 0.6375, 0.0513], ["Si", 0.068, 0.233, 0.9855], ["Si", 0.2523, 0.0098, 0.0035], ["Si", 0.9742, 0.7743, 0.0027], ["Si", 0.2683, 0.4832, 0.0043], ["Si", 0.4958, 0.2975, 0.999], ["Si", 0.7728, 0.9823, 0.9987], ["Si", 0.5192, 0.7125, 0.001], ["Si", 0.741, 0.5235, 0.0122], ["Al", 0.3668, 0.8462, 0.9226], ["O", 0.8662, 0.6207, 0.8606], ["O", 0.513, 0.1386, 0.8948], ["O", 0.3787, 0.8701, 0.4592], ["Hf", 0.9455, 0.0323, 0.6661], ["Al", 0.1074, 0.687, 0.5272], ["O", 0.9974, 0.8774, 0.8894], ["O", 0.0038, 0.5025, 0.7916], ["Al", 0.4194, 0.9159, 0.6722], ["O", 0.0949, 0.9694, 0.8037], ["Al", 0.0402, 0.7342, 0.6917], ["O", 0.4541, 0.7017, 0.8676], ["Al", 0.7052, 0.3943, 0.9309], ["O", 0.4834, 0.0198, 0.7099], ["O", 0.8103, 0.0956, 0.7179], ["O", 0.1622, 0.4339, 0.7294], ["O", 0.3534, 0.6208, 0.7619], ["O", 0.518, 0.9033, 0.9052], ["O", 0.6424, 0.0672, 0.5726], ["O", 0.7372, 0.2527, 0.5097], ["Al", 0.7625, 0.7227, 0.6992], ["Al", 0.1384, 0.6467, 0.9298], ["Al", 0.1779, 0.4731, 0.6698], ["Al", 0.6229, 0.0275, 0.9086], ["Hf", 0.1926, 0.7774, 0.6138], ["O", 0.0147, 0.7556, 0.5693], ["O", 0.1552, 0.1105, 0.9817], ["O", 0.2224, 0.7733, 0.498], ["O", 0.0264, 0.8404, 0.6467], ["O", 0.3701, 0.6814, 0.6246], ["O", 0.3921, 0.4514, 0.8972], ["O", 0.7089, 0.04, 0.9552], ["O", 0.8212, 0.6638, 0.6418], ["O", 0.2724, 0.7674, 0.8128], ["O", 0.0365, 0.9974, 0.7236], ["Al", 0.6729, 0.9273, 0.6019], ["O", 0.3351, 0.9281, 0.971], ["O", 0.125, 0.3633, 0.6342], ["Al", 0.79, 0.2299, 0.7487], ["O", 0.7719, 0.2881, 0.8971], ["Al", 0.3727, 0.5998, 0.5733], ["O", 0.6216, 0.0415, 0.7693], ["O", 0.7876, 0.1847, 0.8062], ["O", 0.716, 0.7891, 0.5761], ["O", 0.4936, 0.85, 0.8018], ["O", 0.582, 0.602, 0.6884], ["Al", 0.4798, 0.3044, 0.8918], ["O", 0.4538, 0.7039, 0.9506], ["O", 0.8323, 0.412, 0.5826], ["O", 0.9078, 0.7688, 0.7224], ["O", 0.2657, 0.9103, 0.568], ["Al", 0.8574, 0.4755, 0.7705], ["O", 0.3887, 0.7785, 0.7034], ["O", 0.389, 0.4333, 0.5763], ["O", 0.1742, 0.2387, 0.4827], ["O", 0.9894, 0.2427, 0.5544], ["O", 0.6258, 0.55, 0.5797], ["Al", 0.2813, 0.7864, 0.7516], ["O", 0.3903, 0.1138, 0.8076], ["O", 0.8743, 0.8663, 0.4695], ["O", 0.0158, 0.7498, 0.8169], ["O", 0.8545, 0.9116, 0.7962], ["Al", 0.0345, 0.2472, 0.6125], ["O", 0.2714, 0.9308, 0.6482], ["O", 0.5291, 0.9492, 0.629], ["O", 0.1729, 0.2054, 0.767], ["Hf", 0.2035, 0.3922, 0.8944], ["O", 0.5696, 0.3169, 0.8409], ["Al", 0.3493, 0.2671, 0.5707], ["Al", 0.7016, 0.5782, 0.8483], ["Al", 0.0994, 0.1598, 0.5224], ["O", 0.1275, 0.7737, 0.7374], ["O", 0.4758, 0.9908, 0.5105], ["Al", 0.758, 0.5243, 0.6146], ["O", 0.6538, 0.3534, 0.7463], ["O", 0.8711, 0.8733, 0.9848], ["O", 0.8001, 0.4487, 0.9712], ["Al", 0.3148, 0.4772, 0.7422], ["Al", 0.8664, 0.3356, 0.533], ["O", 0.6522, 0.1471, 0.6622], ["Al", 0.6224, 0.6847, 0.5429], ["Al", 0.1613, 0.0444, 0.7578], ["O", 0.2181, 0.5234, 0.9545], ["O", 0.3931, 0.3676, 0.7761], ["O", 0.6971, 0.7014, 0.4927], ["O", 0.9106, 0.4042, 0.4839], ["Al", 0.456, 0.996, 0.7688], ["O", 0.2964, 0.9546, 0.7529], ["O", 0.0965, 0.3008, 0.937], ["O", 0.3728, 0.3812, 0.9907], ["Hf", 0.8637, 0.8146, 0.8543], ["Al", 0.4821, 0.5881, 0.9075], ["Al", 0.4281, 0.6382, 0.6769], ["O", 0.7402, 0.4184, 0.661], ["O", 0.8922, 0.207, 0.6402], ["Al", 0.3809, 0.0908, 0.8657], ["Al", 0.8855, 0.7892, 0.6055], ["Al", 0.011, 0.5965, 0.8372], ["O", 0.1267, 0.6277, 0.6607], ["O", 0.2311, 0.7602, 0.909], ["Al", 0.5499, 0.4001, 0.5568], ["O", 0.5571, 0.5633, 0.8086], ["O", 0.3847, 0.1578, 0.6151], ["Al", 0.7411, 0.2712, 0.6342], ["Al", 0.7345, 0.2972, 0.8433], ["O", 0.5392, 0.4895, 0.5055], ["O", 0.4773, 0.2494, 0.5347], ["O", 0.1718, 0.3605, 0.8259], ["O", 0.6086, 0.2943, 0.6001], ["Al", 0.2494, 0.0509, 0.6064], ["O", 0.457, 0.7214, 0.5416], ["O", 0.2161, 0.6365, 0.5667], ["O", 0.0603, 0.5904, 0.4869], ["O", 0.8278, 0.9399, 0.6238], ["O", 0.2958, 0.9662, 0.8811], ["Al", 0.5488, 0.4062, 0.7926], ["O", 0.7786, 0.5736, 0.7341], ["O", 0.0935, 0.0958, 0.6296], ["O", 0.6999, 0.9734, 0.8591], ["O", 0.3621, 0.3781, 0.4628], ["O", 0.6129, 0.1137, 0.4661], ["O", 0.6876, 0.7397, 0.8542], ["O", 0.9174, 0.3309, 0.7504], ["O", 0.6312, 0.614, 0.9927], ["Al", 0.5624, 0.8345, 0.855], ["Al", 0.9955, 0.8626, 0.7653], ["O", 0.0361, 0.0268, 0.5006], ["Al", 0.5453, 0.1304, 0.6183], ["O", 0.5599, 0.3191, 0.9476], ["Al", 0.0801, 0.3562, 0.7726], ["Al", 0.7433, 0.026, 0.8052], ["Al", 0.6685, 0.4791, 0.7069], ["O", 0.7638, 0.4431, 0.8177], ["Hf", 0.1577, 0.8634, 0.8534], ["Al", 0.3647, 0.8585, 0.5227], ["Al", 0.4245, 0.6858, 0.81], ["Al", 0.2948, 0.2546, 0.8054], ["O", 0.6329, 0.5198, 0.8995], ["O", 0.1085, 0.5531, 0.8811], ["O", 0.0203, 0.6911, 0.9623], ["O", 0.6878, 0.8636, 0.6971], ["O", 0.2183, 0.1695, 0.563], ["O", 0.3233, 0.2457, 0.8715], ["Al", 0.5763, 0.1244, 0.5238], ["O", 0.3422, 0.4975, 0.6846], ["Al", 0.653, 0.0217, 0.7078]]}, "structure_after_r2scan": {"lattice_angstrom": [[10.88, 0.0, 0.0], [0.0, 10.88, 0.0], [0.0, 0.0, 30.193]], "sites_fractional": [["Si", 0.9752, 0.9699, 0.454], ["Si", 0.2606, 0.2803, 0.442], ["Si", 0.9876, 0.491, 0.4517], ["Si", 0.2645, 0.772, 0.4433], ["Si", 0.4895, 0.9895, 0.4514], ["Si", 0.7214, 0.2191, 0.4525], ["Si", 0.4823, 0.4658, 0.455], ["Si", 0.7657, 0.7652, 0.4504], ["Si", 0.1197, 0.3874, 0.4011], ["Si", 0.3715, 0.1233, 0.4065], ["Si", 0.1155, 0.8758, 0.4037], ["Si", 0.3814, 0.6189, 0.4089], ["Si", 0.6235, 0.3684, 0.4076], ["Si", 0.8747, 0.1207, 0.4097], ["Si", 0.6249, 0.875, 0.4065], ["Si", 0.8701, 0.6217, 0.4064], ["Si", 0.9972, 0.2483, 0.3614], ["Si", 0.2472, 0.0006, 0.3603], ["Si", 0.9958, 0.7441, 0.3599], ["Si", 0.2532, 0.5058, 0.3594], ["Si", 0.4988, 0.2464, 0.3607], ["Si", 0.7494, 0.0009, 0.3612], ["Si", 0.501, 0.7479, 0.3616], ["Si", 0.7465, 0.4969, 0.3614], ["Si", 0.125, 0.125, 0.3153], ["Si", 0.375, 0.375, 0.3153], ["Si", 0.125, 0.625, 0.3153], ["Si", 0.375, 0.875, 0.3153], ["Si", 0.625, 0.125, 0.3153], ["Si", 0.875, 0.375, 0.3153], ["Si", 0.625, 0.625, 0.3153], ["Si", 0.875, 0.875, 0.3153], ["Si", 0.0, 0.0, 0.2703], ["Si", 0.25, 0.25, 0.2703], ["Si", 0.0, 0.5, 0.2703], ["Si", 0.25, 0.75, 0.2703], ["Si", 0.5, 0.0, 0.2703], ["Si", 0.75, 0.25, 0.2703], ["Si", 0.5, 0.5, 0.2703], ["Si", 0.75, 0.75, 0.2703], ["Si", 0.125, 0.375, 0.2252], ["Si", 0.375, 0.125, 0.2252], ["Si", 0.125, 0.875, 0.2252], ["Si", 0.375, 0.625, 0.2252], ["Si", 0.625, 0.375, 0.2252], ["Si", 0.875, 0.125, 0.2252], ["Si", 0.625, 0.875, 0.2252], ["Si", 0.875, 0.625, 0.2252], ["Si", 0.0, 0.25, 0.1802], ["Si", 0.25, 0.0, 0.1802], ["Si", 0.0, 0.75, 0.1802], ["Si", 0.25, 0.5, 0.1802], ["Si", 0.5, 0.25, 0.1802], ["Si", 0.75, 0.0, 0.1802], ["Si", 0.5, 0.75, 0.1802], ["Si", 0.75, 0.5, 0.1802], ["Si", 0.125, 0.125, 0.1351], ["Si", 0.375, 0.375, 0.1351], ["Si", 0.125, 0.625, 0.1351], ["Si", 0.375, 0.875, 0.1351], ["Si", 0.625, 0.125, 0.1351], ["Si", 0.875, 0.375, 0.1351], ["Si", 0.625, 0.625, 0.1351], ["Si", 0.875, 0.875, 0.1351], ["Si", 0.9989, 0.0055, 0.088], ["Si", 0.2559, 0.2482, 0.089], ["Si", 0.0024, 0.4965, 0.0897], ["Si", 0.2471, 0.752, 0.09], ["Si", 0.5031, 0.9993, 0.088], ["Si", 0.7591, 0.2435, 0.0877], ["Si", 0.4971, 0.5006, 0.0926], ["Si", 0.745, 0.7539, 0.0913], ["Si", 0.1274, 0.3695, 0.0433], ["Si", 0.3906, 0.1326, 0.0417], ["Si", 0.1253, 0.8787, 0.0448], ["Si", 0.3735, 0.6247, 0.0467], ["Si", 0.6301, 0.38, 0.0507], ["Si", 0.8891, 0.1315, 0.0347], ["Si", 0.6242, 0.8725, 0.041], ["Si", 0.8805, 0.635, 0.0504], ["Si", 0.0686, 0.2301, 0.9855], ["Si", 0.252, 0.009, 0.0032], ["Si", 0.9761, 0.7723, 0.0022], ["Si", 0.2704, 0.4792, 0.0034], ["Si", 0.4965, 0.2957, 0.9987], ["Si", 0.7737, 0.9776, 0.9981], ["Si", 0.5221, 0.7092, 0.0003], ["Si", 0.7425, 0.5218, 0.0108], ["Al", 0.3657, 0.8436, 0.9225], ["O", 0.8658, 0.6139, 0.8573], ["O", 0.5136, 0.1351, 0.8938], ["O", 0.3763, 0.8695, 0.4591], ["Hf", 0.9464, 0.0252, 0.6644], ["Al", 0.1078, 0.677, 0.5261], ["O", 0.9988, 0.869, 0.8877], ["O", 0.0045, 0.4959, 0.79], ["Al", 0.4206, 0.9066, 0.6698], ["O", 0.0969, 0.9623, 0.802], ["Al", 0.0423, 0.7295, 0.6907], ["O", 0.4562, 0.6938, 0.8658], ["Al", 0.7071, 0.3898, 0.9301], ["O", 0.4844, 0.0081, 0.7081], ["O", 0.8094, 0.0904, 0.7156], ["O", 0.1623, 0.426, 0.728], ["O", 0.3544, 0.6138, 0.7603], ["O", 0.5143, 0.9004, 0.9026], ["O", 0.645, 0.0583, 0.5708], ["O", 0.7355, 0.2439, 0.5083], ["Al", 0.7672, 0.7163, 0.6976], ["Al", 0.1395, 0.6426, 0.9289], ["Al", 0.1761, 0.4665, 0.6686], ["Al", 0.6222, 0.0225, 0.9074], ["Hf", 0.1927, 0.7705, 0.612], ["O", 0.0183, 0.7496, 0.5685], ["O", 0.1551, 0.1074, 0.9799], ["O", 0.2223, 0.7617, 0.4962], ["O", 0.0274, 0.8351, 0.6455], ["O", 0.3706, 0.676, 0.6233], ["O", 0.3937, 0.4473, 0.896], ["O", 0.7089, 0.0301, 0.9537], ["O", 0.8234, 0.6579, 0.6406], ["O", 0.2731, 0.7596, 0.8115], ["O", 0.0382, 0.9938, 0.7218], ["Al", 0.6748, 0.9177, 0.5993], ["O", 0.3329, 0.9278, 0.9696], ["O", 0.1208, 0.3574, 0.6332], ["Al", 0.7902, 0.2231, 0.7475], ["O", 0.7732, 0.2847, 0.8956], ["Al", 0.3747, 0.5935, 0.5723], ["O", 0.6225, 0.0334, 0.7675], ["O", 0.7853, 0.1784, 0.8048], ["O", 0.7195, 0.7793, 0.5739], ["O", 0.4945, 0.842, 0.7997], ["O", 0.5793, 0.5902, 0.6867], ["Al", 0.4812, 0.3009, 0.8907], ["O", 0.4552, 0.7026, 0.9496], ["O", 0.8393, 0.4263, 0.5752], ["O", 0.9102, 0.7639, 0.7214], ["O", 0.2666, 0.9051, 0.5657], ["Al", 0.8586, 0.4688, 0.7689], ["O", 0.3879, 0.7712, 0.7017], ["O", 0.3906, 0.4262, 0.5749], ["O", 0.1747, 0.2371, 0.4816], ["O", 0.9884, 0.239, 0.5526], ["O", 0.6227, 0.5446, 0.5793], ["Al", 0.283, 0.7807, 0.7505], ["O", 0.3926, 0.1086, 0.8063], ["O", 0.8721, 0.8646, 0.468], ["O", 0.0163, 0.7435, 0.815], ["O", 0.8567, 0.9074, 0.795], ["Al", 0.0327, 0.2414, 0.6105], ["O", 0.273, 0.9246, 0.6459], ["O", 0.5308, 0.9391, 0.6266], ["O", 0.1744, 0.1993, 0.7669], ["Hf", 0.2046, 0.3891, 0.8941], ["O", 0.5701, 0.3125, 0.8394], ["Al", 0.3512, 0.2602, 0.5684], ["Al", 0.7011, 0.5726, 0.8467], ["Al", 0.0992, 0.1565, 0.5207], ["O", 0.1293, 0.7699, 0.7362], ["O", 0.4814, 0.9878, 0.5089], ["Al", 0.7605, 0.5199, 0.6119], ["O", 0.6557, 0.3465, 0.7441], ["O", 0.8727, 0.8699, 0.9836], ["O", 0.8019, 0.4461, 0.9699], ["Al", 0.3148, 0.4705, 0.7406], ["Al", 0.8673, 0.3331, 0.5299], ["O", 0.6478, 0.1377, 0.661], ["Al", 0.6222, 0.6757, 0.5406], ["Al", 0.1629, 0.0389, 0.7567], ["O", 0.2197, 0.5193, 0.9532], ["O", 0.3943, 0.3623, 0.7747], ["O", 0.6951, 0.6979, 0.4905], ["O", 0.9073, 0.3878, 0.4777], ["Al", 0.4566, 0.9891, 0.7672], ["O", 0.2976, 0.9487, 0.7518], ["O", 0.0973, 0.2972, 0.9361], ["O", 0.3729, 0.3766, 0.988], ["Hf", 0.8644, 0.808, 0.8528], ["Al", 0.4831, 0.5841, 0.9071], ["Al", 0.4272, 0.6304, 0.6756], ["O", 0.7434, 0.411, 0.6577], ["O", 0.89, 0.2, 0.6376], ["Al", 0.3822, 0.0863, 0.8645], ["Al", 0.887, 0.7822, 0.6037], ["Al", 0.0125, 0.5902, 0.8354], ["O", 0.1264, 0.6219, 0.6596], ["O", 0.2339, 0.7546, 0.9074], ["Al", 0.5519, 0.3941, 0.5558], ["O", 0.5598, 0.5577, 0.8063], ["O", 0.3865, 0.1493, 0.6124], ["Al", 0.7371, 0.259, 0.6352], ["Al", 0.7348, 0.2917, 0.8421], ["O", 0.5425, 0.4849, 0.5043], ["O", 0.4805, 0.2438, 0.5331], ["O", 0.1736, 0.3573, 0.8248], ["O", 0.6142, 0.2858, 0.5978], ["Al", 0.2497, 0.0444, 0.6041], ["O", 0.4576, 0.7158, 0.5402], ["O", 0.2178, 0.6294, 0.5656], ["O", 0.053, 0.576, 0.4886], ["O", 0.8292, 0.9325, 0.6217], ["O", 0.2931, 0.964, 0.8794], ["Al", 0.5505, 0.4006, 0.7906], ["O", 0.7817, 0.5654, 0.7313], ["O", 0.0924, 0.0895, 0.6272], ["O", 0.6986, 0.9688, 0.8577], ["O", 0.3626, 0.3765, 0.4623], ["O", 0.6143, 0.1094, 0.4631], ["O", 0.688, 0.7346, 0.8528], ["O", 0.9182, 0.3232, 0.7493], ["O", 0.6333, 0.6112, 0.9896], ["Al", 0.5611, 0.8276, 0.8534], ["Al", 0.9979, 0.8566, 0.7645], ["O", 0.0356, 0.0236, 0.499], ["Al", 0.5458, 0.1188, 0.6156], ["O", 0.5616, 0.3145, 0.9468], ["Al", 0.0812, 0.3495, 0.7718], ["Al", 0.7431, 0.0195, 0.804], ["Al", 0.6709, 0.4713, 0.7041], ["O", 0.7634, 0.4366, 0.8157], ["Hf", 0.1596, 0.8571, 0.8523], ["Al", 0.3674, 0.8538, 0.5214], ["Al", 0.426, 0.6776, 0.8084], ["Al", 0.2963, 0.2504, 0.8049], ["O", 0.6336, 0.5142, 0.898], ["O", 0.1092, 0.5502, 0.8797], ["O", 0.0235, 0.6903, 0.9615], ["O", 0.6894, 0.8551, 0.6957], ["O", 0.2187, 0.1644, 0.5613], ["O", 0.3245, 0.2419, 0.8701], ["Al", 0.5866, 0.1239, 0.5218], ["O", 0.3394, 0.4915, 0.6829], ["Al", 0.6531, 0.0125, 0.7064]]}, "definitions": "The barrier for holes is the channel's valence edge less the insulator's, and that for electrons is the insulator's conduction edge less the channel's. By our own rule, the glass's valence edge passes over one filled level for every 20 anions, which in oxides usually puts it 0.2 to 0.7 eV under the highest, and with nitrogen can put it further. Its conduction edge passes over up to as many empty levels that are spread over fewer than ten atoms.", "run_times": ["r²SCAN and HSE06 on the channel's crystal in our DFT code (8 atoms): 26 s on 16 vCPUs (Intel Xeon).", "melt, quench and vibrations of the glass with PET-MAD, 6 runs (120 atoms): 1,011 to 3,952 s each on 4 vCPUs (AMD EPYC, Intel Xeon).", "r²SCAN relaxation of the glass in our DFT code, 6 runs (120 atoms): 106 to 282 s each on 16 vCPUs (AMD EPYC, Intel Xeon).", "levels of the glass in our DFT code, once with HSE06 and twice with dielectric-dependent PBE0, 6 runs (120 atoms): 231 to 403 s each on 16 vCPUs (AMD EPYC, Intel Xeon).", "melt and quench of the insulator on the channel with PET-MAD, 10 runs (234 atoms): 991 to 3,363 s each on 16 vCPUs (AMD EPYC).", "r²SCAN relaxation of the stack in our DFT code, 10 runs (234 atoms): 95 to 232 s each on 16 vCPUs (AMD EPYC, Intel Xeon)."]}